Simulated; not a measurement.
{"material": "amorphous SiO₂/largely crystalline HfO₂ with an oxide layer of 75% Ta and 25% Pm", "family": "dipole layers between amorphous silica and largely crystalline hafnia", "design": {"dopant": "Pm", "codopant": "Ta", "share": 75}, "added_cations_1e14_per_cm2": {"Pm": 1.81, "Ta": 5.44}, "method": "Learned potentials made this structure. NEP89 quenched the two films, and PET-MAD relaxed them, and then, with every mass set to 25 u, melted the middle of the stack at 5000 K, held it at 3200 K for 4.5 ps, cooled it to 1400 K in 9 ps and then to 100 K, and relaxed it. r²SCAN in our DFT code at 500 eV (PAW, Γ point, dipole correction) then relaxed it for up to 12 steps, towards 0.12 eV/Å. Atoms tagged 0 stayed where the potentials put them, and those tagged 2 moved as one body. The undoped stacks' and crystalline oxides' values were calculated beforehand in our DFT code, with the same PAW files. A threshold shift is the vacuum step of a blank, which is the same stack with a layer of HfO₂, less this stack's. The learned potential is poor for open 4f shells, so it melted La in place of Pm, and only the DFT relaxation tells the two apart. There Pm is trivalent, with its 4f electrons held in the core, so their levels are left out of the gap.", "check_against_measurements": "This method missed its check: for six elements, differences between mean shifts were 0.32 V off, where 0.25 was allowed and predicting no change gives 0.44. That supports a large change's direction, and not its size. The other quantities are unchecked. No measured shift was compared for Pm.", "limits": "There is no silicon channel, gate metal or fixed charge, and the layer was put at the interface by hand. The potentials have no explicit long-range electrostatics. PET-MAD's energies favour large dipoles more than r²SCAN's do, so it probably exaggerates differences between layers. The slab's free faces can set its gap. The melt's height is fixed by an assumed volume for each oxide, which the added thickness mostly repeats.", "note": "This is one small glass. Its step scatters from glass to glass by 0.6 to 1.2 V, depending on the layer, so only the mean of many is a prediction. A state's shares are as our DFT code divides it among the atoms, and another division would give other shares.", "caution": "Some of these results are doubtful; see the notes after them.", "zero_of_the_shifts": "The blank only adds HfO₂ to HfO₂, which should shift nothing, yet its vacuum step lies 0.26 ± 0.05 V from that of the stack with no layer, for an unknown cause. So the zero of these shifts is unsure by about that much, and those from the blank were mostly more negative than the measured ones. This layer's mean shift is negative from the blank and positive from the stack with no layer, so the calculation doesn't show which way it moves a threshold.", "threshold_shift_of_all_cells_V": {"mean": -0.23, "standard_error": 0.068, "cells": 128, "mean_from_the_stack_with_no_layer": 0.035}, "r2SCAN": {"vacuum_step_hafnia_less_silica_eV": -0.643, "slab_gap_eV": 3.497, "highest_filled_state_shares": {"Si": 0.0, "O": 0.94, "Hf": 0.06, "Ta": 0.0, "Pm": 0.0}, "lowest_empty_state_shares": {"Si": 0.0, "O": 0.37, "Hf": 0.39, "Ta": 0.23, "Pm": 0.01}, "threshold_shift_V": -0.518, "largest_force_left_eV_per_angstrom": 0.261, "dopants": {"Pm": {"effective_coordination_number": 6.71, "oxygen_bond_angstrom": 2.435, "share_of_its_oxygens_on_Si": 0.08, "share_of_its_oxygens_on_Hf": 0.85}, "Ta": {"effective_coordination_number": 5.11, "oxygen_bond_angstrom": 1.947, "share_of_its_oxygens_on_Si": 0.13, "share_of_its_oxygens_on_Hf": 0.8}}, "Si_O_Si_bridges": 45, "oxygens_on_one_Si": 6, "O_O_bonds": 0}, "structure_from_the_learned_potentials": {"cell_angstrom": [10.5, 10.5, 30.0], "elements": "Si Si O O Si O Si O Si Si O O O O O O Si O O Si O O Si O O O O O Si O O O O Si O O Si Si O O Si O Si Si O O Si Si O O O O O O Si O O O O O O O Si O O Si O Si Si O O Si O O O O O O Hf O Hf O O O Hf O O O O O O O Hf O O Hf O O O Hf O Hf Hf Hf Hf O Hf O Hf Hf O Hf O O O O O Hf O O Hf Hf O O Hf Hf O O O O O O O O O Hf Hf O O O Hf O Hf Hf Ta Pm O O O O O O Ta O Ta Ta O Pm O O O O Ta O O O Ta O O O", "tags": "01010000111000011101111001001111111001100001110001010110001110011110111022211112211121111122122211112122122121122121211221212111121112221121111211111111111111111111111111", "positions_angstrom": [[4.026, 0.804, 6.184], [8.58, 4.969, 10.288], [7.85, 9.579, 5.338], [7.891, 6.335, 9.739], [6.425, 9.243, 6.096], [7.815, 1.216, 8.552], [9.622, 6.257, 6.014], [5.628, 2.714, 8.832], [4.954, 7.732, 11.142], [2.778, 2.308, 10.862], [1.506, 5.453, 11.914], [0.784, 2.546, 5.494], [5.471, 4.987, 5.545], [0.204, 5.222, 5.313], [9.85, 6.064, 7.632], [5.592, 7.744, 9.62], [7.058, 2.308, 9.477], [1.868, 9.869, 9.547], [6.724, 6.075, 7.606], [6.393, 6.408, 9.136], [10.123, 4.801, 9.836], [3.625, 3.622, 10.393], [0.227, 2.125, 12.819], [9.876, 7.841, 5.667], [8.093, 5.905, 5.504], [4.711, 9.213, 11.806], [2.8, 4.302, 5.433], [1.184, 4.244, 7.506], [7.627, 6.631, 12.426], [6.88, 1.693, 10.957], [1.764, 5.983, 9.238], [2.161, 1.899, 9.421], [9.331, 2.0, 12.002], [4.646, 3.976, 9.156], [5.508, 5.194, 9.746], [3.598, 0.368, 7.718], [8.024, 10.09, 8.462], [2.009, 6.488, 10.769], [6.077, 6.921, 11.988], [4.524, 2.376, 6.028], [1.084, 0.961, 5.797], [5.212, 10.276, 5.712], [9.383, 9.387, 5.908], [8.74, 9.343, 11.409], [10.46, 3.452, 13.759], [3.763, 1.202, 11.54], [1.238, 4.073, 5.894], [2.177, 0.593, 8.507], [4.113, 4.438, 7.685], [7.072, 2.109, 13.492], [6.049, 7.687, 5.698], [3.533, 6.948, 11.074], [2.629, 0.649, 5.316], [8.119, 9.459, 9.924], [7.82, 1.43, 12.235], [6.734, 9.429, 7.698], [9.28, 9.691, 7.513], [1.032, 0.646, 7.384], [7.912, 3.656, 9.646], [1.499, 2.471, 11.864], [1.04, 7.767, 10.896], [10.432, 10.447, 5.215], [4.257, 4.004, 6.128], [7.96, 10.331, 12.434], [8.32, 5.212, 11.885], [1.236, 9.345, 10.949], [10.262, 9.905, 11.291], [0.467, 5.274, 8.526], [3.689, 10.333, 12.452], [8.578, 7.859, 11.96], [2.179, 9.743, 12.212], [6.55, 6.152, 6.011], [5.586, 9.86, 23.973], [8.051, 8.441, 22.63], [3.036, 9.984, 24.086], [9.276, 4.611, 18.423], [0.31, 5.229, 15.726], [0.249, 1.15, 22.036], [2.784, 3.068, 18.624], [0.059, 10.012, 24.129], [9.887, 1.438, 23.776], [10.181, 7.507, 17.983], [0.289, 8.324, 22.025], [5.086, 5.01, 14.872], [9.654, 4.775, 23.643], [5.569, 7.074, 16.607], [9.506, 6.588, 20.21], [9.379, 1.874, 18.315], [4.95, 2.612, 15.631], [0.364, 4.825, 22.053], [3.147, 6.642, 24.014], [8.076, 4.589, 22.459], [0.05, 1.235, 19.936], [0.651, 3.1, 23.923], [8.52, 6.467, 24.104], [6.807, 10.046, 22.403], [1.475, 3.026, 20.416], [9.71, 9.942, 19.485], [5.396, 5.188, 21.924], [10.257, 7.137, 15.927], [5.615, 1.385, 22.167], [5.784, 8.393, 19.888], [4.29, 8.324, 23.524], [1.98, 3.096, 22.397], [5.452, 1.48, 19.942], [2.803, 8.351, 22.11], [1.692, 10.047, 22.48], [1.281, 4.335, 18.295], [4.342, 1.138, 23.777], [8.246, 6.563, 18.656], [1.516, 6.471, 20.324], [9.713, 8.116, 23.681], [0.46, 6.527, 23.985], [4.499, 6.898, 19.25], [2.881, 4.889, 22.169], [4.189, 3.152, 20.153], [5.868, 1.828, 24.785], [3.833, 7.421, 17.392], [4.263, 10.022, 19.897], [8.738, 3.047, 24.485], [7.016, 6.416, 22.586], [0.246, 4.822, 19.949], [8.126, 0.957, 23.055], [6.838, 6.646, 20.433], [4.41, 5.025, 23.678], [4.174, 0.787, 15.984], [4.217, 4.413, 17.917], [2.032, 0.23, 16.373], [9.356, 3.027, 20.468], [3.567, 3.102, 23.848], [1.593, 10.044, 20.362], [6.892, 4.875, 18.576], [6.829, 1.773, 18.438], [5.639, 6.854, 23.961], [2.82, 1.233, 22.256], [1.774, 6.551, 22.416], [5.308, 4.932, 19.834], [9.828, 9.386, 15.879], [6.099, 4.38, 24.465], [4.07, 9.471, 17.225], [0.433, 8.167, 19.743], [8.393, 6.64, 16.548], [6.749, 5.822, 15.611], [6.928, 2.894, 23.545], [0.838, 5.177, 13.685], [0.021, 3.144, 16.514], [5.544, 8.376, 21.885], [2.864, 6.072, 16.408], [2.531, 2.859, 16.467], [6.659, 3.2, 20.473], [7.446, 3.911, 15.975], [6.726, 10.292, 20.391], [3.651, 4.404, 15.882], [4.068, 1.346, 18.178], [2.812, 10.235, 18.671], [0.92, 9.963, 15.129], [0.528, 0.881, 13.826], [8.182, 10.324, 17.56], [1.547, 8.265, 15.146], [8.634, 1.536, 15.829], [6.19, 0.473, 16.018], [7.245, 8.351, 18.525], [8.021, 3.211, 19.099], [10.401, 6.768, 13.858], [1.562, 1.285, 18.578], [2.095, 8.475, 18.416], [6.946, 2.19, 15.365], [2.492, 4.591, 14.325], [7.567, 6.524, 14.007], [3.829, 0.154, 14.044]]}, "structure_after_r2SCAN": {"cell_angstrom": [10.5, 10.5, 30.0], "elements": "Si Si O O Si O Si O Si Si O O O O O O Si O O Si O O Si O O O O O Si O O O O Si O O Si Si O O Si O Si Si O O Si Si O O O O O O Si O O O O O O O Si O O Si O Si Si O O Si O O O O O O Hf O Hf O O O Hf O O O O O O O Hf O O Hf O O O Hf O Hf Hf Hf Hf O Hf O Hf Hf O Hf O O O O O Hf O O Hf Hf O O Hf Hf O O O O O O O O O Hf Hf O O O Hf O Hf Hf Ta Pm O O O O O O Ta O Ta Ta O Pm O O O O Ta O O O Ta O O O", "tags": "01010000111000011101111001001111111001100001110001010110001110011110111022211112211121111122122211112122122121122121211221212111121112221121111211111111111111111111111111", "positions_angstrom": [[4.026, 0.804, 6.184], [8.597, 4.997, 10.22], [7.85, 9.579, 5.338], [7.96, 6.396, 9.693], [6.425, 9.243, 6.096], [7.815, 1.216, 8.552], [9.622, 6.257, 6.014], [5.628, 2.714, 8.832], [5.01, 7.736, 11.101], [2.857, 2.36, 10.807], [1.572, 5.471, 11.731], [0.784, 2.546, 5.494], [5.471, 4.987, 5.545], [0.204, 5.222, 5.313], [9.85, 6.064, 7.632], [5.667, 7.775, 9.6], [7.103, 2.362, 9.45], [1.867, 9.916, 9.585], [6.724, 6.075, 7.606], [6.45, 6.435, 9.128], [10.161, 4.805, 9.845], [3.684, 3.679, 10.37], [0.454, 2.265, 12.864], [9.876, 7.841, 5.667], [8.093, 5.905, 5.504], [4.767, 9.234, 11.715], [2.8, 4.302, 5.433], [1.184, 4.244, 7.506], [7.631, 6.598, 12.436], [7.074, 1.889, 10.994], [1.766, 6.065, 9.128], [2.224, 1.927, 9.381], [9.553, 2.019, 12.094], [4.698, 4.011, 9.141], [5.57, 5.219, 9.737], [3.598, 0.368, 7.718], [8.024, 10.09, 8.462], [2.059, 6.55, 10.647], [6.074, 6.911, 11.999], [4.524, 2.376, 6.028], [1.084, 0.961, 5.797], [5.212, 10.276, 5.712], [9.383, 9.387, 5.908], [8.724, 9.377, 11.438], [10.7, 3.637, 13.756], [3.826, 1.224, 11.483], [1.238, 4.073, 5.894], [2.177, 0.593, 8.507], [4.113, 4.438, 7.685], [7.352, 2.282, 13.549], [6.049, 7.687, 5.698], [3.576, 7.004, 10.958], [2.629, 0.649, 5.316], [8.143, 9.487, 9.934], [8.002, 1.553, 12.273], [6.734, 9.429, 7.698], [9.28, 9.691, 7.513], [1.032, 0.646, 7.384], [7.948, 3.732, 9.455], [1.616, 2.618, 11.797], [1.085, 7.808, 10.862], [10.432, 10.447, 5.215], [4.257, 4.004, 6.128], [7.989, 10.437, 12.425], [8.3, 5.2, 11.805], [1.233, 9.379, 10.976], [10.266, 9.9, 11.353], [0.467, 5.274, 8.526], [3.772, 10.345, 12.355], [8.509, 7.9, 11.993], [2.213, 9.798, 12.233], [6.55, 6.152, 6.011], [6.07, 10.145, 23.656], [8.536, 8.726, 22.314], [3.52, 10.268, 23.77], [9.683, 4.981, 18.107], [0.745, 5.527, 15.559], [0.718, 1.461, 21.716], [3.178, 3.277, 18.342], [0.543, 10.296, 23.813], [10.372, 1.722, 23.46], [10.472, 7.935, 17.729], [0.769, 8.589, 21.715], [5.564, 4.836, 14.912], [10.138, 5.059, 23.327], [5.893, 7.126, 16.518], [9.951, 6.872, 19.956], [9.855, 2.128, 17.944], [5.393, 2.36, 15.537], [0.844, 5.081, 21.741], [3.631, 6.926, 23.697], [8.56, 4.874, 22.143], [0.468, 1.572, 19.624], [1.135, 3.385, 23.606], [9.004, 6.752, 23.788], [7.291, 10.33, 22.087], [1.927, 3.263, 20.107], [10.158, 10.257, 19.252], [5.926, 5.386, 21.627], [10.617, 7.442, 15.661], [6.099, 1.67, 21.851], [6.16, 8.76, 19.498], [4.775, 8.608, 23.208], [2.464, 3.381, 22.081], [5.929, 1.709, 19.584], [3.287, 8.635, 21.794], [2.176, 10.332, 22.163], [1.65, 4.534, 18.029], [4.826, 1.422, 23.461], [8.649, 6.912, 18.423], [1.947, 6.722, 20.006], [10.197, 8.401, 23.365], [0.944, 6.811, 23.669], [4.886, 7.065, 19.228], [3.365, 5.173, 21.853], [4.642, 3.37, 19.815], [6.352, 2.112, 24.468], [4.182, 7.414, 17.385], [4.662, 10.42, 19.825], [9.222, 3.331, 24.169], [7.501, 6.7, 22.27], [0.623, 5.078, 19.658], [8.61, 1.242, 22.739], [7.298, 6.967, 20.112], [4.894, 5.309, 23.362], [4.879, 0.554, 15.918], [4.481, 4.79, 17.666], [2.811, 0.079, 16.314], [9.763, 3.327, 20.016], [4.051, 3.386, 23.531], [2.026, 10.289, 20.084], [7.226, 5.26, 18.145], [7.274, 1.974, 17.948], [6.123, 7.138, 23.644], [3.305, 1.517, 21.939], [2.258, 6.836, 22.099], [5.744, 5.177, 19.575], [10.583, 9.65, 15.661], [6.583, 4.664, 24.148], [4.844, 9.41, 17.514], [0.848, 8.427, 19.488], [8.772, 6.905, 16.275], [7.111, 5.798, 15.769], [7.412, 3.179, 23.229], [1.057, 5.368, 13.565], [0.401, 3.405, 16.274], [6.006, 8.682, 21.545], [3.193, 6.372, 16.063], [2.807, 3.171, 16.203], [7.131, 3.482, 19.965], [8.073, 3.875, 16.195], [7.183, 10.587, 20.06], [3.867, 4.688, 15.617], [4.517, 1.484, 17.885], [3.252, 10.424, 18.517], [1.75, 10.073, 14.851], [1.007, 1.154, 13.894], [8.945, 10.423, 17.247], [2.017, 8.298, 14.736], [9.146, 1.58, 15.554], [6.865, 0.307, 15.87], [7.693, 8.7, 18.219], [8.428, 3.507, 18.549], [10.553, 6.94, 13.65], [2.002, 1.485, 18.268], [2.524, 8.659, 18.195], [7.399, 2.205, 15.437], [2.844, 4.878, 13.986], [7.659, 6.377, 13.993], [3.926, 0.049, 13.975]]}, "notes_on_the_results": {"known_limit": "Where our DFT code holds a lanthanide's 4f shell in the core, it uses pslibrary's PAW files with an added f projector. That projector was set by agreement with VASP, so a repeat in VASP isn't wholly independent. "}, "run_times": ["melt and quench of 2 cells with the learned potential PET-MAD, 64 runs (170 atoms): 2,063 to 6,745 s each on 4 vCPUs (AMD EPYC, Intel Xeon).", "r²SCAN relaxation in our DFT code, 128 runs (170 atoms): 132 to 729 s each on 16 vCPUs (AMD EPYC, Intel Xeon).", "HSE06 single point in our DFT code, 4 runs (170 atoms): 686 to 1,830 s each on 16 vCPUs (AMD EPYC, Intel Xeon)."]}